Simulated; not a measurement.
{"formula": "NaTa3O8", "space_group": "Ibam", "property": "electronic permittivity and Born charges", "method": {"name": "HSE06 perturbation theory, with the ions held, on the structure from r²SCAN", "program": "dft", "known_error": "In our tests of HSE06 on 19 crystals without moments, the electronic permittivity was typically 2% from the measured one, and at worst 35% too low."}, "notes": ["The indices and the reflectance, at normal incidence, hold well below the gap and above the vibrations, and the polarisability is by Clausius and Mossotti's relation. A single permittivity is a mean over directions, and the single index and the reflectance follow from the mean electronic permittivity. The principal indices are listed lowest first, and the birefringence is their spread.", "Tensors have x along a and y in the plane of a and b, and a Born tensor is that of the atom at its site's listed position, with a row for each direction of the field. An element's sites are numbered in the structure's order.", "The structure's stability wasn't tested in HSE06.", "The values leave out spin–orbit coupling.", "The remaining notes are on the crystal's structure and ground state.", "A real form can lie above another if it is made at high pressure or temperature. DFT can also misrank two forms, as r²SCAN puts rutile above anatase, and hcp Co above bcc.", "In a wide-gap oxide of Ti, V, Nb, Ta, Mo or W, the gap in r²SCAN is typically 0 to 15% below the measured edge of absorption, by our tests."], "caution": "The crystal's structure or ground state is in some doubt; see the notes after the results.", "values": {"electronic_permittivity": 4.8, "refractive_index": 2.19, "principal_refractive_indices": [2.162, 2.165, 2.242], "birefringence": 0.079, "reflectance_below_the_gap": 0.139, "electronic_polarisability_Å3_per_formula_unit": 17.7, "electronic_permittivity_tensor": [[5.02, 0, 0], [0, 4.69, 0], [0, 0, 4.68]], "born_charges_e": [{"site": "Na", "mean": 1.19, "tensor": [[1.16, 0, 0], [0, 1.36, 0], [0, 0, 1.04]]}, {"site": "Ta1", "mean": 6.75, "tensor": [[6.15, 0, 0], [0, 7.69, 0], [0, 0, 6.42]]}, {"site": "Ta2", "mean": 6.74, "tensor": [[8.08, -0.19, 0], [-1.18, 5.88, 0], [0, 0, 6.27]]}, {"site": "O1", "mean": -2.8, "tensor": [[-5.42, -0.19, 0], [0.13, -1.55, 0], [0, 0, -1.41]]}, {"site": "O2", "mean": -2.45, "tensor": [[-1.86, 1.16, 0], [1.19, -2.79, 0], [0, 0, -2.7]]}, {"site": "O3", "mean": -2.73, "tensor": [[-2.23, 1.21, -0.45], [1.29, -3.03, 0.8], [-0.49, 0.85, -2.95]]}]}, "structure": {"cell": {"a": 7.244, "b": 10.411, "c": 7.024}, "sites": [["Na", "4a", 0, 0, 0.25], ["Ta", "4b", 0.5, 0, 0.25], ["Ta", "8j", 0.2395, 0.2628, 0], ["O", "8j", 0.0112, 0.8272, 0], ["O", "8j", 0.115, 0.4298, 0], ["O", "16k", 0.1947, 0.358, 0.2968]], "relaxed_in": "r²SCAN", "starting_structure": "a measured one from the Crystallography Open Database"}, "ground_state": {"method": "r²SCAN", "program": "dft", "energy_above_hull_meV_per_atom": 8, "magnetic_order": "none"}, "notes_on_the_results": {"notes": ["The remaining notes are on the crystal's structure and ground state.", "The crystal lies 8 meV per atom above another structure of this formula, one built by analogy with a form of LiTa₃O₈, in space group C2/c."]}, "run_times": {"this_property": ["HSE06 single point (24 atoms, 2×2×2 k-mesh): 12 s on 16 vCPUs (AMD EPYC).", "HSE06 DFPT permittivity and Born charges with their ground state (24 atoms, 2×2×2 k-mesh, further k-points of its own for the field's response): 59 s on 16 vCPUs (AMD EPYC).", "Together these used 19 vCPU-minutes."]}}